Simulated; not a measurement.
{"formula": "RbInMo2O8", "space_group": "P-3m1", "property": "electric field gradients and quadrupole couplings", "method": {"name": "r²SCAN", "program": "dft", "known_error": "In our tests on 74 crystals, 83 quadrupole couplings of various elements lay typically 10% from the measured ones, and within 25% four times in five, though small ones can be far off."}, "notes": ["The gradients are for atoms at rest. Vzz is the tensor's principal value of largest size. A coupling is the size of eQVzz/h, for the isotope's tabulated quadrupole moment Q (Stone, IAEA, INDC(NDS)-0833, 2021). A site's number counts its element's sites in the structure's order.", "Spin–orbit coupling is left out, which can move the gradients at and beside In. In our tests it moved some heavy elements' by next to nothing, and Bi's in Bi₂Se₃ by over half.", "The remaining notes are on the crystal's structure and ground state.", "A real form can lie above another if it is made at high pressure or temperature. DFT can also misrank two forms, as r²SCAN puts rutile above anatase, and hcp Co above bcc.", "In a wide-gap oxide of Ti, V, Nb, Ta, Mo or W, the gap in r²SCAN is typically 0 to 15% below the measured edge of absorption, by our tests."], "structure": {"cell": {"a": 5.855, "c": 7.593}, "sites": [["Rb", "1a", 0, 0, 0], ["In", "1b", 0, 0, 0.5], ["Mo", "2d", "1/3", "2/3", 0.2559], ["O", "2d", "1/3", "2/3", 0.0294], ["O", "6i", 0.1667, 0.8333, 0.3292]], "relaxed_in": "r²SCAN", "starting_structure": "a calculated one from the Materials Project"}, "values": {"sites": {"Rb": {"Vzz_1e21_V_per_m2": -4.52, "asymmetry": 0.0, "isotope": "87Rb", "quadrupole_coupling_size_MHz": 14.6, "highest_NQR_line_MHz": 7.3}, "In": {"Vzz_1e21_V_per_m2": -2.13, "asymmetry": 0.0, "Vzz_axis": "along c", "isotope": "115In", "quadrupole_coupling_size_MHz": 39.8, "highest_NQR_line_MHz": 6.63}, "Mo": {"Vzz_1e21_V_per_m2": 1.64, "asymmetry": 0.0, "isotope": "95Mo", "quadrupole_coupling_size_MHz": 0.874, "highest_NQR_line_MHz": 0.262}, "O1": {"Vzz_1e21_V_per_m2": 0.88, "asymmetry": 0.0, "isotope": "17O", "quadrupole_coupling_size_MHz": 0.548, "highest_NQR_line_MHz": 0.164}, "O2": {"Vzz_1e21_V_per_m2": 5.05, "asymmetry": 0.25, "isotope": "17O", "quadrupole_coupling_size_MHz": 3.13, "highest_NQR_line_MHz": 0.927}}}, "ground_state": {"method": "r²SCAN", "program": "dft", "energy_above_hull_meV_per_atom": 7, "magnetic_order": "none"}, "notes_on_the_results": {"notes": ["By Löwdin's projections, In's p orbital along the axis of Vzz holds 0.41 electrons, and the two across it 0.37 each on average. These counts move charge from anions to cations, so they compare only between sites with like neighbours, and to about 0.03 electron. In our tests an imbalance of under 0.2 electron followed the gradient poorly.", "The remaining notes are on the crystal's structure and ground state.", "The crystal lies 7 meV per atom above another structure of this formula, a measured one (COD 1526668) in space group Pnma."]}, "run_times": {"this_property": ["r²SCAN single point with electric field gradients (12 atoms, 240 k-points): 9 s on 4 vCPUs (AMD EPYC).", "r²SCAN single point (12 atoms, 240 k-points): 14 s on 4 vCPUs (AMD EPYC).", "Together these used 92 vCPU-seconds."]}}